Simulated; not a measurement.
{"series": "Decomposition of Ir(CO)3(L) in the gas", "what_changes": "the ligand L", "about": "These values are gathered from the members' own records, and the series may have further members that aren't given here. A pair of members is compared in the methods that have both. The methods disagree on it if two put it in opposite orders, each by more than any stated margin, and it's otherwise too close to tell if one is within that margin. Signs are counted likewise. A percentage is null where the mean size is within the margin. Agreement between methods doesn't show that they're right.", "quantities": [{"quantity": "log10 of the forward rate per second of the first step of decomposition, or of a ceiling on it, at 300 °C", "methods_and_checks": ["Single points in Gaussian bases in the DFT code, on PBE0-D3(BJ) structures, for the single steps that a search with the learned potential OrbMol-v2 found likeliest. Saddles have transition-state theory's rates, and bonds that break without one a ceiling, from rejoining at every collision. The rates are for 10 Pa of the vapour in 100 Pa of N2, and are forward ones alone, so less is lost where the products rejoin. Surfaces, chains and routes of several steps aren't counted, and can be far faster. Against 5 measured rates of silanes' and aluminium alkyls' eliminations at high pressure, the rates were off by a mean factor of 18.1 in ωB97M-V, 19.8 in PBE0-D3(BJ) and 86.0 in r²SCAN-D4. As free-energy barriers, in ωB97M-V, 8 differences between them of over 0.2 eV (0.68 on average) were 29% off, and 100% had the right sign. So ωB97M-V missed our pass mark (tenfold, with differences under 50% off and 85% right in sign). No transition metal's rate was checked, nor the slowing at low pressure."], "members": [{"member": "Ir(CH2CHCH2)(CO)3", "note": "In ωB97M-V at 300 °C the fastest is Ir(CH2CHCH2)(CO)3 → Ir(CH2CHCH2)(CO)2 + CO, which has only a ceiling. It's for single molecules, with no oligomer counted. Its own record has doubts.", "ωB97M-V": 6.6, "PBE0-D3(BJ)": 6.3, "r²SCAN-D4": 6.1, "ωB97M(2)": 6.4, "CCSD(T)": 6.6}, {"member": "IrCl(CO)3", "note": "In ωB97M-V at 300 °C the fastest is IrCl(CO)3 → IrCl(CO)2 + CO, which has only a ceiling. It's for single molecules, with no oligomer counted.", "ωB97M-V": 2.7, "PBE0-D3(BJ)": 2.1, "r²SCAN-D4": 2.2, "ωB97M(2)": 2.3, "CCSD(T)": 2.9}], "agreement": {"margin": 0.5, "all methods": {"on_each_member's_sign": {"agree": 2, "disagree": 0}, "on_each_pair's_order": {"agree": 1, "disagree": 0}}, "PBE0-D3(BJ) against ωB97M-V": {"on_each_member's_sign": {"agree": 2, "disagree": 0}, "on_each_pair's_order": {"agree": 1, "disagree": 0}, "mean_difference": -0.45, "mean_absolute_difference_as_percent_of_the_mean_size": 9.7, "mean_absolute_difference_in_changes_between_members_as_percent_of_their_mean_size": 7.7}, "r²SCAN-D4 against ωB97M-V": {"on_each_member's_sign": {"agree": 2, "disagree": 0}, "on_each_pair's_order": {"agree": 1, "disagree": 0}, "mean_difference": -0.5, "mean_absolute_difference_as_percent_of_the_mean_size": 10.8, "mean_absolute_difference_in_changes_between_members_as_percent_of_their_mean_size": 0.0}, "ωB97M(2) against ωB97M-V": {"on_each_member's_sign": {"agree": 2, "disagree": 0}, "on_each_pair's_order": {"agree": 1, "disagree": 0}, "mean_difference": -0.3, "mean_absolute_difference_as_percent_of_the_mean_size": 6.5, "mean_absolute_difference_in_changes_between_members_as_percent_of_their_mean_size": 5.1}, "CCSD(T) against ωB97M-V": {"on_each_member's_sign": {"agree": 2, "disagree": 0}, "on_each_pair's_order": {"agree": 1, "disagree": 0}, "mean_difference": 0.1, "mean_absolute_difference_as_percent_of_the_mean_size": 2.2, "mean_absolute_difference_in_changes_between_members_as_percent_of_their_mean_size": 5.1}}}]}